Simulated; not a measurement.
{"formula": "BaSr7Mn3Ti5O24", "space_group": "Cm", "property": "magnetic ground state among collinear orders", "method": {"name": "r²SCAN+U (U = 1.7 eV on Mn and 1.4 eV on Ti)", "program": "dft", "known_error": "On oxides and halides with a U in our tests, it told rightly whether a magnet has a net moment or is an antiferromagnet in 158 of 184, missed measured ordered moments by 0.3 μB on average, and gave an order to 10 of 11 that really have none. Its competing phases and elements may have used any of our builds. Put on one zero, their energies agreed within 0.13 meV per atom in nine of ten, but about one magnetic run in fifty ended in another state."}, "notes": ["The moments are spins alone, and a site's is that within a sphere whose radius is about 0.4 of its atom's shortest bond.", "A label such as Mn1 counts that element's sites, in the structure's order.", "In our tests on oxides, the gap in r²SCAN with a U missed measured ones by 0.5 eV on average, and was about as often too wide as too narrow."], "caution": "Some of these results are doubtful; see the notes after them.", "values": {"magnetic_order": "antiferromagnetic", "kind_of_order_is_decided_in_this_method": true, "net_moment_μB_per_formula_unit": 0.0, "site_moments_μB": {"Mn1": [2.56, -2.56], "Mn2": [2.56, -2.56]}, "list_of_orders": [{"order": "the ground state's order (spins opposed in all of the Mn1–Mn2 pairs at 3.87 Å, all at 3.91 Å and all of the Mn1–Mn1 pairs at 7.75 Å)", "energy_meV_per_magnetic_atom": -28}, {"order": "spins opposed in all of the Mn1–Mn2 pairs at 3.87 Å, all at 3.91 Å and none of the Mn1–Mn1 pairs at 7.75 Å", "energy_meV_per_magnetic_atom": -27}, {"order": "spins opposed in all of the Mn1–Mn2 pairs at 3.87 Å, half at 3.91 Å and none of the Mn1–Mn1 pairs at 7.75 Å", "energy_meV_per_magnetic_atom": -23}, {"order": "parallel spins", "energy_meV_per_magnetic_atom": 0}]}, "structure": {"cell": {"a": 10.983, "b": 10.981, "c": 7.757, "beta": 90.01}, "sites": [["Ba", "2a", 0, 0, 0.0001], ["Sr", "2a", 0.0002, 0, 0.4914], ["Sr", "2a", 0.4969, 0, 0.0005], ["Sr", "2a", 0.4971, 0, 0.4918], ["Sr", "4b", 0.2489, 0.2482, 0.0012], ["Sr", "4b", 0.2488, 0.2486, 0.4919], ["Mn", "2a", 0.25, 0, 0.2471], ["Mn", "4b", 0.4983, 0.2487, 0.2471], ["Ti", "2a", 0.2498, 0, 0.7438], ["Ti", "2a", 0.7464, 0, 0.2474], ["Ti", "2a", 0.7475, 0, 0.7452], ["Ti", "4b", 0.4987, 0.2488, 0.7441], ["O", "2a", 0.2506, 0, 0.4916], ["O", "2a", 0.252, 0, 1.0024], ["O", "2a", 0.7456, 0, 0.9983], ["O", "2a", 0.7481, 0, 0.495], ["O", "4b", 0.1213, 0.3736, 0.2481], ["O", "4b", 0.1231, 0.3753, 0.7452], ["O", "4b", 0.1257, 0.1263, 0.743], ["O", "4b", 0.1266, 0.1268, 0.2517], ["O", "4b", 0.3727, 0.3732, 0.7438], ["O", "4b", 0.3743, 0.3709, 0.2499], ["O", "4b", 0.3743, 0.1242, 0.746], ["O", "4b", 0.3744, 0.1242, 0.2473], ["O", "4b", 0.4993, 0.2466, 1.0019], ["O", "4b", 0.4985, 0.2487, 0.4918]], "relaxed_in": "r²SCAN+U (U = 1.7 eV on Mn and 1.4 eV on Ti)", "starting_structure": "a calculated one from the Materials Project"}, "ground_state": {"method": "r²SCAN+U", "program": "dft", "energy_above_hull_meV_per_atom": 21}, "notes_on_the_results": {"notes": ["By their coarse meshes of k-points, the list's energies can be several meV off.", "Spins are opposed in all of the Mn1–Mn2 pairs at 3.86 Å and in all at 3.91 Å. The pairs that O bridges at over 140° are Mn–O–Mn at 3.86 Å (180°) and 3.91 Å (177°), all opposed.", "This is the lowest state found from 18 collinear starts. The list's distances and energies, per Mn, are from rougher runs with fewer k-points, on the structure relaxed from parallel spins. With the two compared states relaxed and with the full k-points, this state lies 32 meV per Mn below parallel spins. The list leaves out further states, from −23 up. In the list, the state at 0 is a metal."]}}